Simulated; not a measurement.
{"formula": "NaCaLaCl6", "space_group": "P-31c", "property": "spin–orbit splittings at the band edges", "method": {"name": "r²SCAN with spin–orbit coupling", "program": "dft", "known_error": "In our tests on 11 semiconductors with no atom heavier than tellurium, r²SCAN's split-off energies were typically 5% under the measured ones (in Carrier and Wei, arXiv:cond-mat/0403409), while its gaps are usually too narrow, and its spin splittings have had only one test against measurement (Sakano et al., arXiv:1205.3005)."}, "notes": ["The bands, and so the gap, were made self-consistent with spin–orbit coupling, with no atom moved.", "The crystal has an inversion, which with time reversal keeps every level twofold, so no band's spins are split.", "Coordinates of k are in the reciprocal axes of the conventional cell.", "The remaining notes are on the crystal's structure and ground state.", "The gap of a halide in r²SCAN+rVV10 is typically 25 to 35% too narrow, by our tests."], "structure": {"cell": {"a": 7.081, "c": 11.851}, "sites": [["Na", "2b", 0, 0, 0], ["Ca", "2c", "1/3", "2/3", 0.25], ["La", "2d", "2/3", "1/3", 0.25], ["Cl", "12i", 0.0076, 0.346, 0.1251]], "relaxed_in": "r²SCAN+rVV10", "starting_structure": "a calculated one from the Alexandria database"}, "values": {"r²SCAN_gap_without_the_coupling_eV": 4.96, "r²SCAN_gap_with_the_coupling_eV": 4.89, "valence_top_at": "Γ", "conduction_bottom_at": "near k = (0.33, 0, 0.5)", "valence_spin_splitting_meV": 0, "valence_spin_splitting_coefficient_α_eV_Å": 0, "conduction_spin_splitting_meV": 0, "conduction_spin_splitting_coefficient_α_eV_Å": 0}, "ground_state": {"method": "r²SCAN+rVV10", "program": "dft", "energy_above_hull_meV_per_atom": 74, "magnetic_order": "none"}, "notes_on_the_results": {"notes": ["Without the coupling, the valence edge at Γ has three levels within 94 meV. With it, the second pair of levels there lies 97 meV lower than the first, and the third 98 meV lower. The closest fit to one threefold level has a split-off energy of 2.2 meV. That doesn't count as a value, since unrelated levels can fit so small an energy by chance.", "Without the coupling, the conduction edge isn't a threefold level that lies clear of the other bands, so it gets no split-off energy."]}, "run_times": {"this_property": ["r²SCAN single point, 2 runs (18 atoms): 13 s (32 k-points) and 28 s (81 k-points) on 4 vCPUs (Intel Xeon).", "r²SCAN single point with band energies (18 atoms, 32 k-points, bands at 25 k-points): 8 s on 16 vCPUs (AMD EPYC).", "r²SCAN single point with band energies (18 atoms, 32 k-points, bands at 9 k-points): 17 s on 4 vCPUs (Intel Xeon).", "r²SCAN+SOC single point with band energies (18 atoms, 32 k-points, with a search for the band edges over many further k-points): 20 s on 16 vCPUs (AMD EPYC).", "Together these used 11 vCPU-minutes."]}}